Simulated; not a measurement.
{"formula": "AgIn12Sn6", "space_group": "R-3", "property": "Bader charges", "method": {"name": "r²SCAN, with Bader's analysis of the density", "program": "our DFT code", "known_error": "In our tests on over 100 crystals, our DFT code's and VASP's mean charges of an element differed by 0.01 e in the median, and by about 0.3 e at most, in perchlorates, where our DFT code's match a calculation with all the electrons."}, "notes": ["A Bader charge is not an oxidation state: in a salt it's usually smaller, and in an alloy it also counts how the atoms share the space.", "Our own script averages the atoms' charges, and gives any maximum of the density on a bond between two like atoms of a non-metal or metalloid to those atoms.", "Electrons between the atoms, as in an electride, count as an atom's unless the density has a maximum there.", "The values leave out spin–orbit coupling.", "The remaining notes are on the crystal's structure and ground state.", "r²SCAN puts grey tin, the reference for Sn, about 0.1 eV per atom too far below white tin, the metal (against the real difference in Mehl et al., arXiv:2010.07168). So a metal's formation energy can be about 0.1 eV too high for each Sn atom, as our fit to measured intermetallics also finds, with a wide scatter. That changes its energy above the hull only where elemental Sn is a competing phase."], "structure": {"cell": {"a": 14.368, "c": 8.422}, "sites": [["Ag", "3a", 0, 0, 0], ["In", "18f", 0.0247, 0.27, 0.3679], ["In", "18f", 0.074, 0.5697, 0.6541], ["Sn", "18f", 0.005, 0.1329, 0.6976]], "relaxed_in": "r²SCAN", "starting_structure": "a calculated one from the Alexandria database"}, "values": {"mean_charges_e": {"Ag": -0.23, "In": 0.07, "Sn": -0.09}, "mean_basin_volumes_Å3": {"Ag": 21.8, "In": 26.0, "Sn": 28.1}}, "ground_state": {"method": "r²SCAN", "program": "our DFT code", "energy_above_hull_meV_per_atom": 100, "magnetic_order": "none"}, "run_times": {"this_property": ["Our DFT code, r²SCAN single point with Bader charges (19 atoms, 6×6×6 k-mesh): 15 s on 16 vCPUs (AMD EPYC)."]}}